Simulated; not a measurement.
{"formula": "Ca7SBr12", "space_group": "R-3", "property": "orbital make-up of the electronic states", "method": {"name": "r²SCAN+rVV10, with Löwdin's projections of the states", "program": "our DFT code", "known_error": "In our tests on 61 crystals, our DFT code and VASP agreed within 0.05 eV on a centre and 1 point on a share nine times in ten, but another choice of orbitals often changes a share by 10 to 60% of itself, and typically moves a centre by 0.1 eV, or by 0.3 for an early metal's d and 0.7 for a metal's p."}, "notes": ["Our DFT code projects the states on free atoms' orbitals, made orthogonal by Löwdin's method, and our own script averages over energy, so counts and shares are approximate.", "A shell's centre is the mean energy of the middle 80% of its filled states, over all its element's atoms, and its marks are the means around their 10% and 90% points. Its count includes its share of the bonds, so a formally empty shell has one too.", "Energies are from the valence-band top, and states are counted down to −17 eV. A shell may have gaps between its marks, so its centre is a mean and needn't be a level. Weight in a distant band can pull a mark far out, and the centre too.", "The shares of the highest filled and the lowest empty state are means over any states that are degenerate with them. Those within 0.3 eV can differ, since a flatter band nearby can outweigh that state.", "The rest of the states lies in shells that aren't named, such as most elements' outer s, or in no orbital, as between the atoms. Most metals' empty p shells aren't projected on, so their neighbours' counts and shares take in part of that weight.", "The empty d shell of Ca is projected on for the shares, and not for the counts.", "The d shell of Ca is wide enough to take in part of the neighbours' states, so its weight in the filled states can be too high.", "These states are calculated without spin–orbit coupling, which would split Br 4p.", "The remaining notes are on the crystal's structure and ground state.", "The gap of a halide in r²SCAN+rVV10 is typically 25 to 35% too narrow, by our tests."], "values": {"filled_shells": {"S 3p": {"electrons_per_atom": 5.5, "centre_eV": -0.66, "lower_mark_eV": -2.0, "upper_mark_eV": -0.2}, "Br 4p": {"electrons_per_atom": 5.7, "centre_eV": -1.17, "lower_mark_eV": -2.1, "upper_mark_eV": -0.3}}, "shares_within_0.3_eV_of_the_valence_band_top_percent": {"Br 4p": 80, "S 3p": 16, "Ca 3d": 3, "the rest": 1}, "shares_within_0.3_eV_of_the_conduction_band_bottom_percent": {"Ca 3d": 88, "Br 4p": 4, "the rest": 8}, "shares_of_the_highest_filled_state_percent": {"Br 4p": 77, "S 3p": 21, "Ca 3d": 1, "the rest": 1}, "shares_of_the_lowest_empty_state_percent": {"Ca 3d": 89, "Br 4p": 3, "the rest": 8}}, "structure": {"cell": {"a": 14.726, "c": 10.184}, "sites": [["Ca", "3a", 0, 0, 0], ["Ca", "18f", 0.0454, 0.179, 0.3355], ["S", "3b", 0, 0, 0.5], ["Br", "18f", 0.0267, 0.5867, 0.1608], ["Br", "18f", 0.046, 0.1742, 0.8296]], "relaxed_in": "r²SCAN+rVV10", "starting_structure": "a calculated one from the Alexandria database"}, "ground_state": {"method": "r²SCAN+rVV10", "program": "our DFT code", "energy_above_hull_meV_per_atom": 24, "magnetic_order": "none"}, "run_times": {"this_property": ["Our DFT code, r²SCAN+rVV10 single point with density of states, 2 runs (20 atoms, 4×4×4 k-mesh, 7×7×7 k-mesh for the density of states): 41 to 98 s each on 16 vCPUs (Intel Xeon).", "Of these, the runs added for the analysis of the shells (methods run: r²SCAN+rVV10) used 11 vCPU-minutes.", "Of these, the runs added for the analysis of the band edges (methods run: r²SCAN+rVV10) used 26 vCPU-minutes.", "A calculation may also rest on runs that weren't added for it."]}}